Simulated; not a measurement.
{"formula": "Na3Ac2PuSe6", "space_group": "C2/m", "property": "band gap", "method": {"name": "HSE06, without phonons or spin–orbit coupling", "program": "dft", "known_error": "We have no test on such magnets, and in our tests on four magnetic dioxides of actinides HSE06 missed the measured gap by 0.3 eV on average."}, "notes": ["The least direct gap is taken within one spin.", "Spin–orbit coupling, which is left out, splits a partly filled f shell, and may change this gap markedly.", "Coordinates of k are in the reciprocal axes of the conventional cell.", "The remaining notes are on the crystal's structure and ground state.", "A partly filled 5f shell has several states in r²SCAN, and a calculation can end in one that is up to 0.1 eV per atom above the lowest, with another gap and another ranking of the magnetic orders.", "r²SCAN puts the filled 5f levels of plutonium too high and the empty ones too low, so the real gap may be much wider than r²SCAN's.", "r²SCAN+rVV10 can choose the wrong magnetic order, or give one to a crystal that really has none."], "caution": "The crystal's structure or ground state is in some doubt; see the notes after the results.", "structure": {"cell": {"a": 7.641, "b": 13.195, "c": 7.317, "beta": 110.32}, "sites": [["Na", "2a", 0, 0, 0], ["Na", "4g", 0, 0.3345, 0], ["Ac", "4h", 0, 0.1668, 0.5], ["Pu", "2d", 0, 0.5, 0.5], ["Se", "4i", 0.261, 0, 0.7425], ["Se", "8j", 0.2418, 0.3403, 0.7458]], "relaxed_in": "r²SCAN+rVV10", "starting_structure": "a calculated one from the Alexandria database"}, "values": {"band_gap_eV": 2.56, "gap_type": "indirect", "valence_top_at": "Γ", "conduction_bottom_at": "zone-boundary point k = (0, 1, 0)", "least_direct_gap_eV": 2.88, "least_direct_gap_at": "zone-boundary point k = (0, 1, 0)", "band_gap_with_spin_orbit_eV": null}, "ground_state": {"method": "r²SCAN+rVV10", "program": "dft", "energy_above_hull_meV_per_atom": 7, "band_gap_eV": 0.98, "band_gap_with_spin_orbit_eV": 0.88, "magnetic_order": "ferromagnetic", "kind_of_order_is_decided_in_this_method": false}, "notes_on_the_results": {"notes": ["Both edges belong to the majority spin.", "HSE06 with spin–orbit coupling isn't set up here for magnets. The change that the coupling makes in r²SCAN+rVV10 would leave a gap of 2.46 eV, but what it does to this partly filled shell there needn't hold in HSE06.", "The remaining notes are on the crystal's structure and ground state.", "The ground state's moments on plutonium are the spins alone, without the orbital moments that spin–orbit coupling brings. The real moments on plutonium, and their order, may be quite different, or they may vanish.", "The magnetic order is undecided, since the lowest states are too close to rank with confidence."]}, "run_times": {"this_property": ["HSE06 single point with band energies, 2 runs (12 atoms, 20 k-points, bands at 4 k-points, spin-polarised): 7.8 to 8.0 min each on 32 vCPUs (Intel Xeon).", "PBEsol+U single point, 2 runs (12 atoms, 8 k-points, spin-polarised): 17 to 25 s each on 4 vCPUs (Intel Xeon).", "PBEsol+U search for the lowest filling of the orbitals (12 atoms, 8 k-points, spin-polarised, light settings): 63 s on 4 vCPUs (Intel Xeon).", "Together these used 8.6 vCPU-hours."]}}